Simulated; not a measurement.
{"formula": "C30H30O4", "space_group": "P-1", "property": "Bader charges", "method": {"name": "r²SCAN+rVV10, with Bader's analysis of the density", "program": "our DFT code", "known_error": "In our tests on over 100 crystals, our DFT code's and VASP's mean charges of an element differed by 0.01 e in the median, and by about 0.3 e at most, in perchlorates, where our DFT code's match a calculation with all the electrons."}, "notes": ["Sites are numbered by element in the order of the structure's list, and are given only where an element's atoms differ by 0.05 e or more.", "A Bader charge is not an oxidation state: in a salt it's usually smaller, and in an alloy it also counts how the atoms share the space.", "Our own script averages the atoms' charges, and gives any maximum of the density on a bond between two like atoms of a non-metal or metalloid to those atoms."], "caution": "The crystal's structure or ground state is in some doubt; see the notes after the results.", "values": {"mean_charges_e": {"C": 0.08, "H": 0.08, "O": -1.2}, "charges_of_unlike_sites_e": {"C1": -0.01, "C2": -0.03, "C3": 0.55, "C4": 0.09, "C5": -0.04, "C6": 0.95, "C7": -0.05, "C8": -0.03, "C9": -0.03, "C10": -0.03, "C11": -0.02, "C12": -0.04, "C13": -0.05, "C14": -0.03, "C15": -0.04, "H1": 0.02, "H2": 0.02, "H3": 0.65, "H4": 0.02, "H5": 0.0, "H6": 0.01, "H7": 0.08, "H8": 0.05, "H9": 0.0, "H10": 0.12, "H11": 0.05, "H12": 0.06, "H13": 0.03, "H14": 0.08, "H15": 0.04}, "mean_basin_volumes_Å3": {"C": 9.7, "H": 6.3, "O": 17.2}}, "structure": {"cell": {"a": 5.941, "b": 6.507, "c": 16.714, "alpha": 81.14, "beta": 86.37, "gamma": 60.05}, "sites": [["C", "2i", -0.0043, 0.2483, 0.3289], ["C", "2i", 0.1101, 0.8371, 0.3902], ["C", "2i", 0.2401, 0.2489, 0.8376], ["C", "2i", 0.2231, 0.0005, 0.3595], ["C", "2i", 0.273, 0.0544, 0.802], ["C", "2i", 0.2801, 0.1192, 0.0495], ["C", "2i", 0.3024, 0.214, 0.4623], ["C", "2i", 0.3406, 0.8949, 0.0217], ["C", "2i", 0.369, 0.0047, 0.4309], ["C", "2i", 0.3965, 0.351, 0.8134], ["C", "2i", 0.4066, 0.9125, 0.2889], ["C", "2i", 0.4468, 0.9775, 0.7395], ["C", "2i", 0.4304, 0.2092, 0.53], ["C", "2i", 0.4313, 0.7283, 0.2496], ["C", "2i", 0.4557, 0.2141, 0.0265], ["H", "2i", -0.009, 0.8338, 0.3438], ["H", "2i", 0.0141, 0.0957, 0.5584], ["H", "2i", 0.0125, 0.4981, 0.9009], ["H", "2i", 0.095, 0.7661, 0.723], ["H", "2i", 0.1513, 0.6852, 0.6246], ["H", "2i", 0.0562, 0.3811, 0.3088], ["H", "2i", 0.1536, 0.974, 0.8227], ["H", "2i", 0.1446, 0.3839, 0.4351], ["H", "2i", 0.2629, 0.6541, 0.41], ["H", "2i", 0.2084, 0.8273, 0.04], ["H", "2i", 0.3171, 0.6419, 0.2684], ["H", "2i", 0.3744, 0.4986, 0.8421], ["H", "2i", 0.3705, 0.3761, 0.5529], ["H", "2i", 0.412, 0.3776, 0.0492], ["H", "2i", 0.4644, 0.8325, 0.7101], ["O", "2i", 0.0577, 0.3312, 0.8944], ["O", "2i", 0.0831, 0.2253, 0.0905]], "relaxed_in": "r²SCAN+rVV10", "starting_structure": "a measured one from the Crystallography Open Database"}, "ground_state": {"method": "r²SCAN+rVV10", "program": "our DFT code", "energy_above_hull_meV_per_atom": 169, "magnetic_order": "none"}, "notes_on_the_results": {"notes": ["The remaining notes are on the crystal's structure and ground state.", "Its volume ends 6% smaller than in the measured structure from which it began. The calculation leaves out thermal and zero-point expansion.", "In our tests on crystals of molecules, so narrow a gap in r²SCAN+rVV10 was typically 25 to 40% narrower than HSE06's, which may itself be too narrow."]}, "run_times": {"this_property": ["Our DFT code, r²SCAN+rVV10 single point with Bader charges (64 atoms, 84 k-points): 30 s on 16 vCPUs (AMD EPYC)."]}}